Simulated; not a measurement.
{"formula": "C4H16N10O6Se", "space_group": "P-1", "property": "Bader charges", "method": {"name": "r²SCAN+rVV10, with Bader's analysis of the density", "program": "our DFT code", "known_error": "In our tests on over 100 crystals, our DFT code's and VASP's mean charges of an element differed by 0.01 e in the median, and by about 0.3 e at most, in perchlorates, where our DFT code's match a calculation with all the electrons."}, "notes": ["Sites are numbered by element in the order of the structure's list, and are given only where an element's atoms differ by 0.05 e or more.", "A Bader charge is not an oxidation state: in a salt it's usually smaller, and in an alloy it also counts how the atoms share the space.", "Our own script averages the atoms' charges, and gives any maximum of the density on a bond between two like atoms of a non-metal or metalloid to those atoms.", "The remaining notes are on the crystal's structure and ground state.", "In a crystal of molecules, the gap in r²SCAN+rVV10 was typically 35 to 45% narrower than by G₀W₀ in our tests."], "structure": {"cell": {"a": 6.076, "b": 6.201, "c": 17.89, "alpha": 95.85, "beta": 99.81, "gamma": 96.73}, "sites": [["C", "2i", 0.0746, 0.2757, 0.0652], ["C", "2i", 0.2248, 0.7766, 0.026], ["C", "2i", 0.2759, 0.226, 0.4832], ["C", "2i", 0.4302, 0.7136, 0.4229], ["H", "2i", 0.0231, 0.7718, 0.1122], ["H", "2i", 0.0637, 0.7799, 0.5293], ["H", "2i", 0.0484, 0.1896, 0.3854], ["H", "2i", 0.0641, 0.0253, 0.2575], ["H", "2i", 0.1158, 0.2905, 0.1816], ["H", "2i", 0.1447, 0.6379, 0.3424], ["H", "2i", 0.2497, 0.7073, 0.9079], ["H", "2i", 0.2745, 0.1923, 0.2919], ["H", "2i", 0.2398, 0.2941, 0.6006], ["H", "2i", 0.315, 0.7039, 0.6908], ["H", "2i", 0.3644, 0.337, 0.1457], ["H", "2i", 0.4037, 0.9558, 0.7191], ["H", "2i", 0.3901, 0.7007, 0.3066], ["H", "2i", 0.465, 0.8102, 0.1213], ["H", "2i", 0.4351, 0.2163, 0.9651], ["H", "2i", 0.491, 0.1971, 0.4007], ["O", "2i", 0.0182, 0.2335, 0.7957], ["O", "2i", 0.1099, 0.1742, 0.2842], ["O", "2i", 0.1694, 0.4251, 0.6827], ["O", "2i", 0.3295, 0.597, 0.8276], ["O", "2i", 0.4202, 0.829, 0.6839], ["O", "2i", 0.4447, 0.2131, 0.7739], ["N", "2i", 0.0387, 0.7709, 0.0556], ["N", "2i", 0.0671, 0.1924, 0.4435], ["N", "2i", 0.1548, 0.262, 0.0012], ["N", "2i", 0.1574, 0.7498, 0.9492], ["N", "2i", 0.1928, 0.3102, 0.1362], ["N", "2i", 0.3162, 0.6627, 0.3512], ["N", "2i", 0.3446, 0.735, 0.4855], ["N", "2i", 0.3373, 0.2588, 0.5604], ["N", "2i", 0.4363, 0.8117, 0.0634], ["N", "2i", 0.4664, 0.2303, 0.4561], ["Se", "2i", 0.2396, 0.3668, 0.7711]], "relaxed_in": "r²SCAN+rVV10", "starting_structure": "a measured one from the Crystallography Open Database"}, "values": {"mean_charges_e": {"C": 1.73, "H": 0.55, "O": -1.18, "N": -1.16, "Se": 2.96}, "charges_of_unlike_sites_e": {"C1": 1.7, "C2": 1.77, "C3": 1.77, "C4": 1.69, "H1": 0.56, "H2": 0.51, "H3": 0.52, "H4": 0.62, "H5": 0.49, "H6": 0.51, "H7": 0.56, "H8": 0.61, "H9": 0.55, "H10": 0.63, "H11": 0.51, "H12": 0.64, "H13": 0.49, "H14": 0.51, "H15": 0.51, "H16": 0.56, "O1": -1.14, "O2": -1.25, "O3": -1.15, "O4": -1.14, "O5": -1.27, "O6": -1.14, "N1": -0.95, "N2": -1.33, "N3": -0.81, "N4": -1.35, "N5": -1.35, "N6": -1.33, "N7": -0.81, "N8": -1.34, "N9": -1.34, "N10": -0.95}, "mean_basin_volumes_Å3": {"C": 4.4, "H": 2.4, "O": 18.1, "N": 15.2, "Se": 8.4}}, "ground_state": {"method": "r²SCAN+rVV10", "program": "our DFT code", "energy_above_hull_meV_per_atom": 175, "magnetic_order": "none"}, "run_times": {"this_property": ["Our DFT code, r²SCAN+rVV10 single point with Bader charges (74 atoms, 60 k-points): 85 s on 16 vCPUs (Intel Xeon)."]}}